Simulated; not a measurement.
{"property": "energy of a planar fault", "host": "Re", "host_structure": "hcp", "fault": "I2 stacking fault on (0 0 0 1)", "condition": "−3% of normal strain", "series": ["The I2 stacking fault on (0 0 0 1) in hcp Re, by normal strain"], "definition": "The energy is the excess over the perfect crystal, for each unit of the fault's area. The strain lies along the normal, with the plane's lattice held. Every functional's energy is at r²SCAN's constant normal stress, and counts the work done against that, which is most of the strain's effect, so their agreement on it says little.", "method": "r²SCAN, with plane waves and PAW, in a periodic cell of 12 atoms with no vacuum, and one fault in its 26 Å. The stacking defines the structure, so none was searched for. The atoms and the cell relaxed along the normal, keeping the threefold symmetry. The plane waves faded out smoothly about a cutoff of 420 eV, with Gaussian smearing of 0.2 eV, and energies are taken to zero width. It was relaxed on 22×22×3 (generalised) k-points, and its energy is on 40×40×5 (generalised). The DFT code's search for lower electronic states ran on each final structure, and included magnetic ones. PBEsol, RPBE and LDA repeated it as single points on r²SCAN's structures, at 330, 330 and 330 eV. The structures were scaled by 0.997 for PBEsol, 1.009 for RPBE and 0.992 for LDA, which brings the pure host to that functional's own volume. There is no spin–orbit coupling, and no vibration or temperature. Neighbours are listed out to 3.34 Å, or to 1.22 times the nearest one's distance if that is more.", "known_errors": "Against measured intrinsic faults in eight fcc metals, three of them from compilations, the median error was 7% (11 mJ/m²) in r²SCAN, 9% in PBEsol and 21% in RPBE. Other stackings weren't checked, nor any hcp metal but Co. Cells half as long again moved 14 faults' energies by 1.2 mJ/m² (0.5%) on average, and at most by 9 (2.5%). A metal's expansion is an estimate, corrected by the finer mesh's stress and a guessed stiffness, and can differ by 0.05 Å from its relaxed structure's. The effect of strain or of carriers hasn't been checked against measurements.", "fault_energy_mJ_per_m2": {"r2SCAN": 219, "PBEsol": 243, "RPBE": 222, "LDA": 259}, "agreement": "The methods agree on the sign. They span 40, or 17% of their mean size.", "at_the_fault_r2SCAN": {"energy_for_each_cell_of_the_plane_meV": 90.3, "area_of_that_cell_ang2": 6.59, "on_the_coarser_mesh_mJ_per_m2": 230, "expansion_along_the_normal_ang": 0.01, "layers_by_cubic_or_hexagonal_stacking": "hhhhhcchhhhh", "nearest_inequivalent_atoms": [{"element": "Re", "height_ang": -5.41, "stacking": "hexagonal", "neighbours_ang": "3 Re at 2.680, 3 Re at 2.690, 6 Re at 2.759", "bader_charge_e": 0.0}, {"element": "Re", "height_ang": -3.26, "stacking": "hexagonal", "neighbours_ang": "3 Re at 2.680, 3 Re at 2.698, 6 Re at 2.759", "bader_charge_e": 0.03}, {"element": "Re", "height_ang": -1.08, "stacking": "cubic", "neighbours_ang": "3 Re at 2.682, 3 Re at 2.698, 6 Re at 2.759", "bader_charge_e": -0.03}]}, "perfect_crystal_r2SCAN": {"space_group": "P6_3/mmc (194)", "unstrained_cell_to_which_the_indices_refer": {"a_ang": 2.759, "b_ang": 2.759, "c_ang": 4.461, "alpha": 90.0, "beta": 90.0, "gamma": 120.0}, "bulk_modulus_at_fixed_shape_and_sites_GPa": 387, "stress_xx_yy_zz_GPa_tension_positive": [-8.0, -8.0, -22.9], "atoms": [{"element": "Re", "neighbours_ang": "6 Re at 2.687, 6 Re at 2.759", "bader_charge_e": 0.0}]}, "structure_r2SCAN": {"space_group": "R-3m (166)", "cell_ang": [[2.759, 0.0, 0.0], [1.379, 2.389, 0.0], [-1.379, -0.796, 25.973]], "atoms_ang": ["Re 0.000 0.000 -0.007", "Re 1.379 0.796 2.159", "Re 0.000 0.000 4.319", "Re 1.379 0.796 6.486", "Re 0.000 0.000 8.642", "Re 1.379 0.796 10.821", "Re 2.759 1.593 12.979", "Re 0.000 0.000 15.157", "Re 2.759 1.593 17.313", "Re 0.000 0.000 19.480", "Re 2.759 1.593 21.640", "Re 0.000 0.000 23.806"]}, "run_times": ["r²SCAN relaxation of the perfect crystal, in the DFT code (2 atoms): 23 s on 8 vCPUs (AMD EPYC).", "r²SCAN relaxation of a fault, with single points of it and of the perfect crystal, in the DFT code (12 atoms): 643 s on 16 vCPUs (AMD EPYC 9755).", "PBEsol search for the perfect crystal's volume, in the DFT code (2 atoms): 11 s on 8 vCPUs (AMD EPYC).", "PBEsol single points on r²SCAN's structures, in the DFT code (12 atoms): 205 s on 16 vCPUs (Intel Xeon Platinum 8488C).", "RPBE search for the perfect crystal's volume, in the DFT code (2 atoms): 14 s on 8 vCPUs (AMD EPYC).", "RPBE single points on r²SCAN's structures, in the DFT code (12 atoms): 138 s on 16 vCPUs (AMD EPYC 9755).", "LDA search for the perfect crystal's volume, in the DFT code (2 atoms): 24 s on 8 vCPUs (Intel Xeon).", "LDA single points on r²SCAN's structures, in the DFT code (12 atoms): 114 s on 16 vCPUs (Intel Xeon)."]}